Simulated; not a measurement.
{"formula": "La2Pd5Au5", "space_group": "Pmmm", "property": "plasma frequency and Fermi velocity", "method": {"name": "r²SCAN", "program": "The DFT code and BoltzTraP2 26.3.1", "known_error": "In our tests on 28 metals, its plasma frequencies missed the measured ones by 13% in the median and were mostly too high, most of all in the magnets Fe and FeSn, at 1.7 and 2.6 times the measured."}, "notes": ["BoltzTraP2 interpolated the bands from 392 irreducible k-points. The sums over the Fermi surface are at 300 K, without spin–orbit coupling. The plasma frequency is Drude's, unscreened. All electrons are taken to have one mean free path λ, which isn't calculated. Correlations that make electrons heavier are left out."], "values": {"plasma_frequency_eV": 4.07, "rms_fermi_velocity_1e5_m_per_s": 6.65, "resistivity_times_mean_free_path_1e-16_ohm_m2": 21.0, "lowest_plasma_frequency_eV": 3.89, "highest_plasma_frequency_eV": 4.23, "resistivity_times_mean_free_path_along_best_axis_1e-16_ohm_m2": 19.6, "resistivity_times_mean_free_path_along_worst_axis_1e-16_ohm_m2": 22.2}, "structure": {"cell": {"a": 4.562, "b": 5.466, "c": 9.45}, "sites": [["La", "1a", 0, 0, 0], ["La", "1g", 0, 0.5, 0.5], ["Pd", "1d", 0.5, 0, 0.5], ["Pd", "2q", 0, 0, 0.337], ["Pd", "2r", 0, 0.5, 0.166], ["Au", "1f", 0.5, 0.5, 0], ["Au", "4v", 0.5, 0.2494, 0.2531]], "relaxed_in": "r²SCAN", "starting_structure": "a calculated one from the Open Quantum Materials Database"}, "ground_state": {"method": "r²SCAN", "program": "dft", "energy_above_hull_meV_per_atom": 25, "magnetic_order": "none"}, "notes_on_the_results": {"notes": ["The plasma frequency is 4.23 eV along b, 4.08 along a and 3.89 along c, with a root mean square of 4.07. On their own k-mesh, these sums have 0.28 states per eV and atom at the Fermi level.", "The resistivity times λ is 19.6 × 10⁻¹⁶ Ω m² along b, 21.3 along a and 22.2 along c, with a harmonic mean of 21.0."]}, "run_times": {"this_property": ["r²SCAN single point with band energies, 5 runs (12 atoms, 180 k-points): from 9 s (bands at 69 k-points) to 41 s (bands at 320 k-points) on 16 vCPUs, summing to 1.9 min.", "BoltzTraP2, band interpolation and Boltzmann transport, 3 runs (12 atoms, 6 bands): from 5 s (69 irreducible k-points) to 6 s (392 irreducible k-points) on 4 vCPUs (AMD EPYC), summing to 16 s.", "Together these used 31 vCPU-minutes."]}}